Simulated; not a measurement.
{"formula": "CrSnTaO6", "space_group": "P-31c", "property": "effective masses", "method": {"name": "r²SCAN+U without spin–orbit coupling or phonons, as the bare bands' conductivity masses, averaged over each edge's carriers at 300 K", "program": "The DFT code and BoltzTraP2 26.3.1"}, "notes": ["A carrier's mass is the harmonic mean over directions.", "The distance to the next band is the least at one k-point, among the states within 0.1 eV of the edge.", "The masses are averaged over magnetic domains.", "The moments are held in their order, which a real crystal may have lost at 300 K. Another order, even of nearly the same energy, can halve or double a heavy mass.", "These masses can depend strongly on the U, and with the same U two codes differed by a quarter in one of our tests. Real carriers in such a crystal may hop as small polarons, which are left out.", "The remaining notes are on the crystal's structure and ground state.", "In our tests on oxides, the gap in r²SCAN with a U missed measured ones by 0.5 eV on average, and was about as often too wide as too narrow.", "r²SCAN+U can choose the wrong magnetic order, or give one to a crystal that really has none."], "caution": "Some of these results are doubtful; see the notes after them.", "structure": {"cell": {"a": 5.161, "c": 8.7}, "sites": [["Cr", "2b", 0, 0, 0], ["Sn", "2c", "1/3", "2/3", 0.25], ["Ta", "2d", "2/3", "1/3", 0.25], ["O", "12i", 0.0121, 0.3386, 0.6266]], "relaxed_in": "r²SCAN+U (U = 1 eV on Cr)", "starting_structure": "a calculated one from the Alexandria database"}, "values": {"electron_mass_mₑ": 2.4, "electron_masses_by_direction_mₑ": {"in the ab plane": 2.7, "along c": 1.9}, "electron_density_of_states_mass_mₑ": 4.1, "effective_density_of_conduction_states_at_300_K_per_cm3": 2.1e+20, "distance_to_the_next_conduction_band_of_its_spin_eV": 0.0, "hole_mass_mₑ": 5.6, "hole_masses_by_direction_mₑ": {"in the ab plane": 7.3, "along c": 3.8}, "hole_density_of_states_mass_mₑ": 6.8, "effective_density_of_valence_states_at_300_K_per_cm3": 4.4e+20, "distance_to_the_next_valence_band_of_its_spin_eV": 0.0}, "ground_state": {"method": "r²SCAN+U", "program": "dft", "energy_above_hull_meV_per_atom": 177, "magnetic_order": "antiferromagnetic"}, "notes_on_the_results": {"notes": ["The magnetic cell is twice as large as the crystal's primitive cell. That folds the bands, so the next band can be the same one, brought from another wavevector."], "on_the_method": {"known_error": "We have no test on magnets or on bands as narrow as its holes', whose masses depend strongly on the functional and the U, and whose real carriers often hop as small polarons."}}, "run_times": {"this_property": ["r²SCAN+U single point with band energies, 6 runs (36 atoms, 160 k-points, spin-polarised): from 65 s (bands at 46 k-points) to 3.7 min (bands at 320 k-points) on 16 vCPUs (AMD EPYC), summing to 13 min.", "BoltzTraP2, band interpolation and Boltzmann transport (36 atoms, 20 bands, 597 irreducible k-points): 23 s on 4 vCPUs (AMD EPYC).", "Together these used 3.5 vCPU-hours."]}}